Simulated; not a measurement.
{"formula": "HfTiO4", "space_group": "I-4m2", "property": "refractive index and optical absorption", "method": {"name": "r²SCAN by independent particles, moved to HSE06's gap, without excitons, local fields, phonons or spin–orbit coupling", "program": "dft", "known_error": "In our tests on 54 crystals with direct gaps over 1.2 eV, it missed the refractive index measured below the gap by 3% on average, while Abbe numbers were about a quarter too high, and absorption near the edge was often only half the measured."}, "notes": ["The onsets share the error of HSE06's gap. In our tests on 25 oxides of early transition metals to which it gave 2 to 4 eV, HSE06 missed the measured gap, mostly an edge of absorption, by 0.4 eV on average, and was usually too wide.", "Coordinates of k are in the reciprocal axes of the conventional cell.", "The remaining notes are on the crystal's structure and ground state.", "The gap in r²SCAN is typically 20 to 30% too narrow, by our tests."], "structure": {"cell": {"a": 3.889, "c": 10.081}, "sites": [["Hf", "2a", 0, 0, 0], ["Ti", "2c", 0, 0.5, 0.25], ["O", "4e", 0, 0, 0.2131], ["O", "4f", 0, 0.5, 0.0546]], "relaxed_in": "r²SCAN", "starting_structure": "a calculated one from the Open Quantum Materials Database"}, "values": {"refractive_index_at_long_wavelengths": 2.11, "electronic_permittivity": 4.47, "refractive_index_at_589_nm": 2.18, "refractive_index_at_589_nm_by_polarisation": {"across c": 2.21, "along c": 2.12}, "birefringence_at_long_wavelengths": 0.064, "birefringence_at_589_nm": 0.088, "abbe_number": 23, "onset_of_direct_absorption_at_1_per_μm_eV": 4.06, "onset_above_band_gap_eV": 0.3, "onset_of_direct_absorption_at_10_per_μm_eV": 4.24, "direct_absorption_at_589_nm_per_μm": 0, "efficiency_of_an_ideal_solar_cell_0.5_μm_thick_by_direct_absorption_percent": 0.0}, "measured": ["Measured on HfTiO4 (orthorhombic, Pbcn): refractive index 2.08 (film, at 550 nm, as deposited, XPS Hf:Ti 0.48:0.52).", "Measured on HfTiO4 (orthorhombic, Pbcn): refractive index 2.2 (film, at 550 nm, annealed, XPS Hf:Ti 0.38:0.62)."], "ground_state": {"method": "r²SCAN", "program": "dft", "energy_above_hull_meV_per_atom": 46, "magnetic_order": "none"}, "notes_on_the_results": {"notes": ["Every transition is moved up by 1.15 eV, which makes the least direct gap 4.06 eV, as in HSE06. The band gap in HSE06 is 3.77 eV, and without phonons nothing is absorbed between the two.", "The transition across r²SCAN's least direct gap, at the zone-boundary point k = (0, 0, 1), is allowed: its Kane energy 2|p|²/m is 1.76 eV, as a mean over polarisations (2.6 across c and 0.00 along c). That is summed over the 2 transitions within about 0.03 eV of the lowest.", "Some polarisation reaches 1 per μm at 4.06 eV, and at 4.75 eV all of them do, a spread of 0.69 eV. By axis, it is first reached at 4.06 eV across c and 4.75 eV along c.", "Up to 11 eV, the mean ε₂, smoothed, has peaks of 7.3 at 5.5 eV, 4.5 at 7.3 eV and 6.4 at 8.7 eV.", "The remaining notes are on the crystal's structure and ground state.", "Another structure of this formula, one from the Materials Project in space group P1, lies 17 meV per atom below the crystal."]}, "run_times": {"this_property": ["HSE06 single point with band energies (6 atoms, 147 k-points, bands at 5 k-points): 7 s on 16 vCPUs (AMD EPYC).", "r²SCAN single point with independent-particle optics, 2 runs (6 atoms, 200 k-points): 7 s (1 k-point for the optics, 20 empty bands) and 64 s (28 empty bands) on 4 vCPUs (AMD EPYC).", "Together these used 6.6 vCPU-minutes."]}}